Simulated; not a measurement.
{"title": "On α-PdCl₂(110), one Pd atom takes 2 CF₃COO in exchange for the surface's halide", "sort": "ligand exchange", "process": "A model of a step in thermal atomic layer etching. Materials and reagents are varied systematically, so this pair needn't be a known or workable etch.", "surface": "α-PdCl₂(110). The reacting atom is one of the top Pd atoms, chosen for its low coordination. It starts with 4 Cl as neighbours, of which no Cl is terminal.", "notation": "Each energy is that of its equation's right side less the left, so it's negative where energy is released. What isn't in square brackets is a gas.", "series": [{"series": "On chlorides, heavier halides and chlorinated surfaces, a metal atom takes 2 CF₃COO in exchange for the surface's halide", "what_changes": "the surface", "here": "α-PdCl₂(110)"}, {"series": "On α-PdCl₂(110), one Pd atom takes 2 of an anionic ligand in exchange for the surface's halide", "what_changes": "the ligand", "here": "CF₃COO"}, {"series": "On α-PdCl₂(110), one Pd atom takes one CF₃COO after another", "what_changes": "their number", "here": 2}, {"series": "On chlorides, heavier halides and chlorinated surfaces, a metal atom takes as many CF₃COO as its valence", "what_changes": "the surface", "here": "α-PdCl₂(110)"}], "method": {"slab": "The slab was cut from the crystal, at r²SCAN+rVV10's lattice, as a stoichiometric and nonpolar one whose ending the learned potential PET-MAD chose. Both its sides were relaxed in r²SCAN+rVV10 before its lowest atoms were held. For this record DFT relaxed all but the 20 held atoms of the slab's 72 (Pd₂₄Cl₄₈), in a periodic cell of 13.30 by 13.30 Å at 61° (1.55 nm²) that is 30 Å high.", "dft": "Plane-wave PAW DFT in our DFT code, with a cutoff of 570 eV (around which the plane waves fade out), a 2×2 mesh of k-points shifted from Γ by 0.5 and 0.5 of a step, Gaussian smearing of 0.02 eV and a dipole correction. Each gas is one molecule in a box, at the same cutoff. Structures were converged on r²SCAN+rVV10's own forces, to 0.03 eV/Å unless a doubt says otherwise, by our optimiser, in which a learned potential only chooses the next point. Each energy is then a single point with a search for lower electronic states, magnetic ones included. The values in HSE06-D3(BJ), rev-vdW-DF2 and RPBE are such single points on r²SCAN+rVV10's structures, and not those methods' own minima or saddles. RPBE has no dispersion term, so can put a state that dispersion binds, as it does a large adsorbed molecule, far too high.", "search": "Each changed surface was searched with the potential PET-MAD-S 1.6, learned from r²SCAN without spin, with D3(BJ) added, in 144 to 624 relaxations from random starts, short hot dynamics, ligands placed anew and hops of anions. Only forms in which every ligand is whole and bonded to the reacting atom, and no other metal atom has moved by over 1.6 Å, were counted. Those counts include a deeper search, from new starts and with more moves of anions, for the surface with 2 CF₃COO on its Pd atom and 2 Cl fewer and the surface without its Pd atom and 2 Cl. The vacancy was also searched without the limit on moves. Molecules' shapes and spins were searched with the learned potential OrbMol-v2. DFT relaxed the lowest one or few of each, and its own lowest is given. A lower form may exist.", "crystal": "The bulk crystal is PdCl₂ in the space group Pnnm, relaxed in r²SCAN+rVV10, with a 6×2×6 mesh of k-points."}, "known_errors": ["This sort missed our check against the temperatures at which chlorosilanes and TiCl₄ begin to etch fluoride powders, which tests only an order. Over 17 cases, the energy of an atom's whole removal from one flat face in r²SCAN+rVV10 put 28 of 38 like pairs (74%) in the measured order, where the mark was 75% and chance gives 50%. Those cases rest on seven slabs, and no other ligand or sort of surface was tested.", "A search with twice the effort and another seed led DFT to a form of one of the changed surfaces over 0.1 eV lower in 11 of 46 repeated cases (by up to 1.33 eV). Those repeats were made without any deeper search. On halides, slabs with 1.5 to 2.1 times the atoms changed 12 cases' energies by 0.076 eV on average (2.1% of their mean size), and by at most 0.22. VASP, on the same structures and where it found the same total moments, changed 26 cases' energies by 0.035 eV on average (1.3% of their mean size), and by at most 0.18. A finer k-mesh changed 24 cases' energies by 0.007 eV on average (0.2% of their mean size), and by at most 0.08.", "With two or more ligands on the atom, one search alone can miss a far lower form. ", "Molecules and crystals passed our check of the changes between like cases, against measured or tabulated enthalpies, which include the vibrations that these energies lack. r²SCAN+rVV10's mean errors, with their shares of the enthalpies' mean size, were 0.17 eV (5%) for 19 sublimations of halides, 0.10 eV (9%) for 13 gaseous dimers and adducts, 0.31 eV (33%) for 9 gas reactions that each exchange two to four F for Cl (half of it from InF₃ alone) and 0.33 eV (35%) for 4 reactions that form gaseous acetylacetonates. In the first two groups its values mostly lie above the enthalpies. On r²SCAN+rVV10's structures the four shares were 4, 8, 50 and 52% in HSE06-D3(BJ); 11, 10, 39 and 46% in rev-vdW-DF2; 43, 42, 41 and 53% in RPBE; 4, 5, 35 and 24% in ωB97M-V.", "Energies are electronic ones, extrapolated to no smearing, with no zero-point, thermal or entropy terms and no spin–orbit coupling. They hold for this slab and coverage, and the slab's size wasn't varied for this case.", "These are differences between minima. No barrier was calculated, nor any decomposition of the ligands, and each gas is the one written molecule, though some would condense or form larger ones."], "values": [{"quantity": "energy to take up the last ligand from its acid", "definition": "[the surface with 1 CF₃COO on its Pd atom and 1 Cl fewer] + CF₃COOH → [the surface with 2 CF₃COO on its Pd atom and 2 Cl fewer] + HCl", "eV": {"r²SCAN+rVV10": 0.56, "HSE06-D3(BJ)": 0.67, "rev-vdW-DF2": 0.58, "RPBE": 0.6}, "agreement": "The 3 methods with dispersion agree on the sign, and span 0.11 eV, or 20% of r²SCAN+rVV10's value. RPBE, without dispersion, has the same sign as r²SCAN+rVV10."}, {"quantity": "energy for the atom to leave with its ligands", "definition": "[the surface with 2 CF₃COO on its Pd atom and 2 Cl fewer] → [the surface without its Pd atom and 2 Cl] + Pd(CF₃COO)₂", "eV": {"r²SCAN+rVV10": 3.69, "HSE06-D3(BJ)": 3.9, "rev-vdW-DF2": 3.11, "RPBE": 1.15}, "agreement": "The 3 methods with dispersion agree on the sign, and span 0.79 eV, or 21% of r²SCAN+rVV10's value. RPBE, without dispersion, has the same sign as r²SCAN+rVV10."}, {"quantity": "energy for the atom to leave as its plain halide", "definition": "[the starting surface] → [the surface without its Pd atom and 2 Cl] + PdCl₂", "eV": {"r²SCAN+rVV10": 5.25, "HSE06-D3(BJ)": 5.58, "rev-vdW-DF2": 4.62, "RPBE": 2.37}, "agreement": "The 3 methods with dispersion agree on the sign, and span 0.96 eV, or 18% of r²SCAN+rVV10's value. RPBE, without dispersion, has the same sign as r²SCAN+rVV10."}, {"quantity": "energy of the whole removal from this site", "definition": "[the starting surface] + 2 CF₃COOH → [the surface without its Pd atom and 2 Cl] + Pd(CF₃COO)₂ + 2 HCl", "eV": {"r²SCAN+rVV10": 4.89, "HSE06-D3(BJ)": 5.43, "rev-vdW-DF2": 4.29, "RPBE": 2.34}, "agreement": "The 3 methods with dispersion agree on the sign, and span 1.14 eV, or 23% of r²SCAN+rVV10's value. RPBE, without dispersion, has the same sign as r²SCAN+rVV10."}, {"quantity": "energy of the vacancy's healing", "definition": "[the surface without its Pd atom and 2 Cl] → [the surface without its Pd atom and 2 Cl, with its other metal atoms free to change sites]", "eV": {"r²SCAN+rVV10": -1.26, "HSE06-D3(BJ)": -1.17, "rev-vdW-DF2": -1.23, "RPBE": -1.37}, "agreement": "The 3 methods with dispersion agree on the sign, and span 0.09 eV, or 7% of r²SCAN+rVV10's value. RPBE, without dispersion, has the same sign as r²SCAN+rVV10."}, {"quantity": "energy of the whole removal from the bulk crystal", "definition": "[one Pd atom's share of the bulk crystal] + 2 CF₃COOH → Pd(CF₃COO)₂ + 2 HCl", "eV": {"r²SCAN+rVV10": 2.6, "HSE06-D3(BJ)": 2.89, "rev-vdW-DF2": 2.36, "RPBE": 1.44}, "agreement": "The 3 methods with dispersion agree on the sign, and span 0.53 eV, or 20% of r²SCAN+rVV10's value. RPBE, without dispersion, has the same sign as r²SCAN+rVV10."}], "notes": ["For PdCl₂, a form whose total moment is 2 μB smaller lies only 0.21 eV higher in r²SCAN+rVV10. The other methods didn't calculate it.", "The energies of leaving and removal are to the vacancy at the atom's own site. Adding the energy of healing gives them once its neighbours have moved."], "states": {"about": "All of these are r²SCAN+rVV10's, unless a key names another method. An atom's number is its place in the cell, and a bonded neighbour is any atom within about 1.3 times the sum of the covalent radii. Atoms' moments are Hirshfeld's. A slab's gap and edges are those of the whole thin slab at its k-points, surface states and underside included, so they aren't the material's own. Those points omit Γ, so they can overstate even the slab's gap, and serve only to compare states. Where a molecule has no bound empty level, its LUMO is a state of its box. The dipole is the whole cell's, and is positive where its positive end is on top. Numbers differ from state to state. Positions are those of the reacting atom, its ligands and their bonded neighbours, or of the atoms around a vacancy, with the vacuum along +z.", "each": [{"state": "the starting surface", "formula": "Pd₂₄Cl₄₈", "bonded_neighbours_Å": {"Pd15": "Cl58 2.31, Cl59 2.31, Cl60 2.31, Cl69 2.31"}, "bonds_that_tie_it_to_the_surface_Å": {"Pd15": [2.31, 2.31, 2.31, 2.31]}, "bader_charges_e": {"Pd15": 0.69}, "gap_eV": {"r²SCAN+rVV10": 1.17, "HSE06-D3(BJ)": 2.55}, "band_edges_from_the_vacuum_eV": {"r²SCAN+rVV10": {"highest_filled": -6.67, "lowest_empty": -5.5}, "HSE06-D3(BJ)": {"highest_filled": -7.51, "lowest_empty": -4.96}}, "dipole_e_Å": 0.0, "positions_Å": "Pd15 13.48 4.01 14.07; Cl58 12.97 1.76 14.23; Cl59 11.26 4.66 14.22; Cl60 13.98 6.27 14.00; Cl69 15.70 3.36 14.00"}, {"state": "the surface with 1 CF₃COO on its Pd atom and 1 Cl fewer", "formula": "Pd₂₄C₂O₂Cl₄₇F₃", "other_starts_relaxed_by_dft_lie_higher_by_eV": [0.12, 0.28, 0.28], "bonded_neighbours_Å": {"Pd15": "O72 2.01, Cl60 2.31, Cl58 2.31, Cl59 2.32"}, "bonds_that_tie_it_to_the_surface_Å": {"Pd15": [2.31, 2.31, 2.32]}, "ligands'_bonds_to_metal_atoms_Å": ["CF₃COO: O72–Pd15 2.01, O78–Pd22 2.01"], "rise_from_its_starting_place_Å": 0.56, "bader_charges_e": {"Pd15": 0.78, "O72": -1.14, "O78": -1.14, "sum over the ligands": -0.54}, "gap_eV": {"r²SCAN+rVV10": 1.17, "HSE06-D3(BJ)": 2.56}, "dipole_e_Å": -0.03}, {"state": "the surface with 2 CF₃COO on its Pd atom and 2 Cl fewer", "formula": "Pd₂₄C₄O₄Cl₄₆F₆", "other_starts_relaxed_by_dft_lie_higher_by_eV": [0.1, 0.12, 0.36], "bonded_neighbours_Å": {"Pd15": "O84 2.01, O71 2.02, Cl67 2.29, Cl57 2.30"}, "bonds_that_tie_it_to_the_surface_Å": {"Pd15": [2.29, 2.3]}, "ligands'_bonds_to_metal_atoms_Å": ["CF₃COO: O71–Pd15 2.02, O77–Pd17 2.02", "CF₃COO: O78–Pd17 2.02, O84–Pd15 2.01"], "rise_from_its_starting_place_Å": 0.93, "bader_charges_e": {"Pd15": 0.86, "O71": -1.16, "O77": -1.15, "O78": -1.16, "O84": -1.15, "sum over the ligands": -1.12}, "gap_eV": {"r²SCAN+rVV10": 1.17, "HSE06-D3(BJ)": 2.56}, "band_edges_from_the_vacuum_eV": {"r²SCAN+rVV10": {"highest_filled": -6.86, "lowest_empty": -5.69}, "HSE06-D3(BJ)": {"highest_filled": -7.76, "lowest_empty": -5.2}}, "dipole_e_Å": -0.17, "positions_Å": "Pd15 13.82 3.84 15.00; Pd17 11.68 7.15 15.05; Cl57 13.02 1.86 14.15; Cl67 15.66 3.37 13.73; O71 12.33 3.91 16.36; C72 11.37 4.63 16.69; C73 10.60 4.12 17.95; F74 10.85 2.83 18.19; F75 9.29 4.28 17.81; F76 11.01 4.84 19.00; O77 10.93 5.71 16.25; O78 13.44 7.22 16.03; C79 14.47 6.54 16.18; C80 15.54 7.26 17.06; F81 15.23 7.06 18.35; F82 15.56 8.57 16.83; F83 16.76 6.77 16.84; O84 14.80 5.40 15.82"}, {"state": "CF₃COOH", "formula": "C₂HO₂F₃", "bonded_neighbours_Å": {"H1": "O2 0.97"}, "bader_charges_e": {"H1": 0.61, "O8": -1.18}}, {"state": "HCl", "formula": "HCl", "bonded_neighbours_Å": {"H1": "Cl2 1.28"}, "bader_charges_e": {"H1": 0.29, "Cl2": -0.29}}, {"state": "the surface without its Pd atom and 2 Cl", "formula": "Pd₂₃Cl₄₆", "other_starts_relaxed_by_dft_lie_higher_by_eV": [0.06, 0.14, 0.23, 0.41], "bonded_neighbours_Å": {"Cl57": "Pd16 2.24", "Cl66": "Pd21 2.24", "Pd16": "Cl57 2.24, Cl60 2.31, Cl59 2.38, Cl41 2.42", "Pd21": "Cl66 2.24, Cl65 2.31, Cl62 2.38, Cl40 2.42"}, "gap_eV": {"r²SCAN+rVV10": 0.56, "HSE06-D3(BJ)": 1.68}, "dipole_e_Å": -0.51, "positions_Å": "Pd16 12.09 7.14 13.87; Pd21 15.55 1.28 13.87; Cl57 14.22 6.67 14.40; Cl66 16.16 3.37 14.40"}, {"state": "Pd(CF₃COO)₂", "formula": "PdC₄O₄F₆", "other_starts_relaxed_by_dft_lie_higher_by_eV": [0.0, 0.93], "bonded_neighbours_Å": {"Pd1": "O2 2.05, O9 2.05, O15 2.05, O8 2.05, C3 2.37, C10 2.38"}, "bader_charges_e": {"Pd1": 0.93, "O2": -1.08, "O8": -1.08, "O9": -1.08, "O15": -1.08}, "homo_lumo_gap_eV": {"r²SCAN+rVV10": 2.35, "HSE06-D3(BJ)": 4.03}, "positions_Å": "Pd1 7.93 9.12 10.51; O2 7.14 9.08 12.40; C3 7.63 10.22 12.59; C4 7.38 10.96 13.92; F5 6.24 11.66 13.83; F6 7.27 10.09 14.92; F7 8.38 11.80 14.18; O8 8.29 10.77 11.67; O9 8.72 9.17 8.62; C10 8.23 8.02 8.43; C11 8.46 7.31 7.09; F12 9.75 6.99 6.97; F13 8.13 8.12 6.08; F14 7.73 6.20 7.01; O15 7.57 7.47 9.35"}, {"state": "PdCl₂", "formula": "PdCl₂", "other_starts_relaxed_by_dft_lie_higher_by_eV": [0.21], "bonded_neighbours_Å": {"Pd1": "Cl2 2.18, Cl3 2.18"}, "bader_charges_e": {"Pd1": 0.68, "Cl3": -0.34}, "moments_muB": {"molecule": 2.0, "Pd1": 1.11, "Cl2": 0.44, "Cl3": 0.44}}, {"state": "the surface without its Pd atom and 2 Cl, with its other metal atoms free to change sites", "formula": "Pd₂₃Cl₄₆", "other_starts_relaxed_by_dft_lie_higher_by_eV": [0.2], "bonded_neighbours_Å": {"Pd7": "Cl54 2.34, Cl42 2.34, Cl66 2.35, Cl57 2.35", "Cl66": "Pd21 2.31, Pd7 2.35", "Cl57": "Pd16 2.31, Pd7 2.35", "Pd21": "Cl66 2.31, Cl40 2.32, Cl62 2.32, Cl65 2.35", "Pd16": "Cl57 2.31, Cl41 2.32, Cl59 2.32, Cl60 2.35"}, "gap_eV": {"r²SCAN+rVV10": 1.15, "HSE06-D3(BJ)": 2.52}, "dipole_e_Å": -0.06}]}, "run_times": ["r²SCAN+rVV10 relaxation in our DFT code, with the learned potential PET-MAD choosing the steps, 16 runs (69 to 84 atoms): 73 to 331 s each on 16 vCPUs (AMD EPYC, Intel Xeon, Intel Xeon 6975P-C).", "r²SCAN+rVV10 single point in our DFT code, with a search for lower electronic states, 16 runs (69 to 84 atoms): 281 to 1,092 s each on 16 vCPUs (AMD EPYC, AMD EPYC 9755, Intel Xeon).", "search for low forms with the learned potential PET-MAD and D3(BJ), 7 runs (69 to 84 atoms): 599 to 2,567 s each on 16 vCPUs (AMD EPYC, Intel Xeon).", "search for low forms with the learned potential PET-MAD and D3(BJ) (72 atoms): 935 s on 32 vCPUs (AMD EPYC).", "rev-vdW-DF2 single point in our DFT code, with a search for lower electronic states, 5 runs (69 to 84 atoms): 170 to 395 s each on 16 vCPUs (AMD EPYC, Intel Xeon).", "RPBE single point in our DFT code, with a search for lower electronic states, 5 runs (69 to 84 atoms): 154 to 395 s each on 16 vCPUs (AMD EPYC, Intel Xeon 6975P-C).", "HSE06-D3(BJ) single point in our DFT code, with a search for lower electronic states, 2 runs (69 to 72 atoms): 30 to 31 s each on one H200.", "HSE06-D3(BJ) single point in our DFT code, with a search for lower electronic states, 3 runs (69 to 84 atoms): 36 to 82 s each on one H100.", "search for a molecule's low forms with the learned potential OrbMol-v2, 4 runs (2 to 15 atoms): 9 to 74 s each on 8 vCPUs (AMD EPYC, Intel Xeon).", "r²SCAN+rVV10 relaxation of a molecule in our DFT code, with the learned potential OrbMol-v2 choosing the steps, 7 runs (2 to 15 atoms): 13 to 241 s each on 16 vCPUs (AMD EPYC).", "r²SCAN+rVV10 single point of a molecule in our DFT code, with a search for lower electronic states, 4 runs (2 to 8 atoms): 37 to 174 s each on 8 vCPUs (AMD EPYC).", "rev-vdW-DF2 single point of a molecule in our DFT code, with a search for lower electronic states, 3 runs (2 to 8 atoms): 21 to 48 s each on 8 vCPUs (AMD EPYC).", "RPBE single point of a molecule in our DFT code, with a search for lower electronic states, 3 runs (2 to 8 atoms): 9 to 41 s each on 8 vCPUs (AMD EPYC).", "HSE06-D3(BJ) single point of a molecule in our DFT code, with a search for lower electronic states, 2 runs (3 to 8 atoms): 15 to 18 s each on one H200.", "ωB97M-V single point of a molecule in our DFT code, with a search for lower electronic states, 2 runs (3 to 8 atoms): 19 to 37 s each on one H200.", "HSE06-D3(BJ) single point of a molecule in our DFT code, with a search for lower electronic states (2 atoms): 17 s on 8 vCPUs (AMD EPYC).", "ωB97M-V single point of a molecule in our DFT code, with a search for lower electronic states (2 atoms): 60 s on 8 vCPUs (AMD EPYC).", "r²SCAN+rVV10 single point of a molecule in our DFT code, with a search for lower electronic states, 3 runs (15 atoms): 80 to 269 s each on 16 vCPUs (AMD EPYC).", "rev-vdW-DF2 single point of a molecule in our DFT code, with a search for lower electronic states (15 atoms): 28 s on 16 vCPUs (AMD EPYC).", "RPBE single point of a molecule in our DFT code, with a search for lower electronic states (15 atoms): 25 s on 16 vCPUs (Intel Xeon).", "HSE06-D3(BJ) single point of a molecule in our DFT code, with a search for lower electronic states (15 atoms): 14 s on one H100.", "ωB97M-V single point of a molecule in our DFT code, with a search for lower electronic states (15 atoms): 24 s on one H100.", "r²SCAN+rVV10 single point of the bulk crystal in our DFT code, with a search for lower electronic states (6 atoms): 10 s on 16 vCPUs (AMD EPYC).", "rev-vdW-DF2 single point of the bulk crystal in our DFT code, with a search for lower electronic states (6 atoms): 7 s on 16 vCPUs (AMD EPYC).", "RPBE single point of the bulk crystal in our DFT code, with a search for lower electronic states (6 atoms): 5 s on 16 vCPUs (AMD EPYC).", "HSE06-D3(BJ) single point of the bulk crystal in our DFT code, with a search for lower electronic states (6 atoms): 12 s on one H200."]}